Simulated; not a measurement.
{"formula": "Na3Sc2RhO6", "space_group": "C2/m", "property": "orbital make-up of the electronic states", "method": {"name": "r²SCAN, with Löwdin's projections of the states", "program": "our DFT code", "known_error": "In our tests on 61 crystals, our DFT code and VASP agreed within 0.05 eV on a centre and 1 point on a share nine times in ten, but another choice of orbitals often changes a share by 10 to 60% of itself, and typically moves a centre by 0.1 eV, or by 0.3 for an early metal's d and 0.7 for a metal's p."}, "notes": ["Our DFT code projects the states on free atoms' orbitals, made orthogonal by Löwdin's method, and our own script averages over energy, so counts and shares are approximate.", "A shell's centre is the mean energy of the middle 80% of its filled states, over all its element's atoms, and its marks are the means around their 10% and 90% points. Its count includes its share of the bonds, so a formally empty shell has one too.", "What a shell has below the lowest energy that is counted, as in the 2s bands of N, O and F, is left out, so its count can be short.", "Energies are from the valence-band top, and states are counted down to −12 eV. A shell may have gaps between its marks, so its centre is a mean and needn't be a level. Weight in a distant band can pull a mark far out, and the centre too.", "The shares of the highest filled and the lowest empty state are means over any states that are degenerate with them. Those within 0.3 eV can differ, since a flatter band nearby can outweigh that state.", "The rest of the states lies in shells that aren't named, such as most elements' outer s, or in no orbital, as between the atoms. Most metals' empty p shells aren't projected on, so their neighbours' counts and shares take in part of that weight.", "The d shell of Sc is wide enough to take in part of the neighbours' states, so its weight in the filled states can be too high.", "The remaining notes are on the crystal's structure and ground state.", "In our tests on compounds of Rh, Ir, Pd, Pt or Au with oxygen or a halogen, the gap in r²SCAN was typically 30 to 50% narrower than HSE06's, which may itself be too wide."], "values": {"filled_shells": {"Sc 3d": {"electrons_per_atom": 1.2, "centre_eV": -3.62, "lower_mark_eV": -5.0, "upper_mark_eV": -2.1}, "Rh 4d": {"electrons_per_atom": 7.4, "centre_eV": -2.06, "lower_mark_eV": -4.9, "upper_mark_eV": -0.1}, "O 2p": {"electrons_per_atom": 5.1, "centre_eV": -3.18, "lower_mark_eV": -4.8, "upper_mark_eV": -1.5}}, "shares_within_0.3_eV_of_the_valence_band_top_percent": {"Rh 4d": 63, "O 2p": 33, "Sc 3d": 2, "the rest": 2}, "shares_within_0.3_eV_of_the_conduction_band_bottom_percent": {"Rh 4d": 56, "O 2p": 31, "Sc 3d": 6, "the rest": 7}, "shares_of_the_highest_filled_state_percent": {"Rh 4d": 58, "O 2p": 40, "Sc 3d": 1, "the rest": 1}, "shares_of_the_lowest_empty_state_percent": {"Rh 4d": 56, "O 2p": 27, "Sc 3d": 6, "the rest": 12}}, "structure": {"cell": {"a": 5.372, "b": 9.297, "c": 5.687, "beta": 108.25}, "sites": [["Na", "2a", 0, 0, 0], ["Na", "4g", 0, 0.3378, 0], ["Sc", "4h", 0, 0.1669, 0.5], ["Rh", "2d", 0, 0.5, 0.5], ["O", "4i", 0.237, 0, 0.7079], ["O", "8j", 0.2355, 0.3341, 0.7092]], "relaxed_in": "r²SCAN", "starting_structure": "a calculated one from the Alexandria database"}, "ground_state": {"method": "r²SCAN", "program": "our DFT code", "energy_above_hull_meV_per_atom": 8, "magnetic_order": "none"}, "run_times": {"this_property": ["Our DFT code, r²SCAN single point with density of states (12 atoms, 180 k-points, 1,690-point k-mesh for the density of states): 41 s on 16 vCPUs (Intel Xeon)."]}}